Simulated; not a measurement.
{"formula": "Tl3BiPu2S6", "space_group": "C2/m", "property": "magnetic ordering temperature, exchange couplings and magnons", "method": {"name": "r²SCAN+rVV10 fit to collinear orders' energies, with a classical Monte Carlo", "program": "The DFT code and UppASD 6.0.2", "known_error": "Our tests had too few crystals with such spins to give its error."}, "notes": ["These values belong to the calculated collinear order, which may well not be the real one, and another order would have others.", "The couplings are from the energies of collinear orders, with the relaxed crystal held. 16 runs were made, in cells of up to 24 atoms. The k-meshes have 30 to 64 points.", "The Curie–Weiss temperature is much rougher than an ordering temperature, and can have the wrong sign where couplings compete.", "With the same couplings, quantum spins S would have mean-field and Curie–Weiss temperatures (S + 1)/S times as large as these classical ones.", "The remaining notes are on the crystal's structure and ground state.", "A partly filled 5f shell has several states in r²SCAN, and a calculation can end in one that is up to 0.1 eV per atom above the lowest, with another gap and another ranking of the magnetic orders.", "r²SCAN puts the filled 5f levels of plutonium too high and the empty ones too low, so the real gap may be much wider than r²SCAN's.", "The ground state's two gaps alone don't show whether spin–orbit coupling has inverted the bands.", "With spin–orbit coupling a gap in r²SCAN+rVV10 is usually too narrow, unless the bands are inverted, so it needn't be nearer the real one than the gap without.", "r²SCAN+rVV10 can choose the wrong magnetic order, or give one to a crystal that really has none."], "caution": "Some of these results are doubtful; see the notes after them.", "structure": {"cell": {"a": 7.077, "b": 12.419, "c": 7.733, "beta": 108.12}, "sites": [["Tl", "2a", 0, 0, 0], ["Tl", "4g", 0, 0.3329, 0], ["Bi", "2d", 0, 0.5, 0.5], ["Pu", "4h", 0, 0.1665, 0.5], ["S", "4i", 0.2306, 0, 0.7057], ["S", "8j", 0.2367, 0.3323, 0.7046]], "relaxed_in": "r²SCAN+rVV10", "starting_structure": "a calculated one from the Alexandria database"}, "values": {"neel_temperature_K": null}, "ground_state": {"method": "r²SCAN+rVV10", "program": "dft", "energy_above_hull_meV_per_atom": 0, "magnetic_order": "antiferromagnetic"}, "notes_on_the_results": {"notes": ["Because of the f moments of Pu, none of the figures below is given as a value.", "They are fitted to E = −Σ J e·e over pairs of unit vectors, so a positive J favours parallel spins. There are 7 couplings, out to 8.2 Å, which take in those of longer bonds. Of the couplings, 2 are too small to tell from none, and taken as none. The fit misses the energies by 0.28 meV per spin, where those energies span 8.8 meV per spin. So large a misfit could hide weak couplings that matter, so the results are rough. The spins are Pu 5.0 μB, by the orders' net moments. Spin–orbit coupling is left out, and the functional describes the f moments of Pu badly, so what follows may be far from the truth.", "The chief couplings in meV, each with the first atom's number of such neighbours and how their spins lie: Pu–Pu +2.97 (2 at 4.10 Å, parallel), −1.99 (1 at 4.14 Å, opposed), −1.23 (2 at 7.08 Å, parallel), −0.20 (2 at 7.72 Å, opposed), −0.27 (2 at 8.20 Å, opposed).", "All of one atom's couplings add up to: Pu +6.39 meV. In such a sum each counts as positive where it favours this order. In the model, parallel spins lie 2.9 meV per spin above this order, with the structure held.", "Cooled in UppASD, the model ends in a spiral or canted state, 0.10 meV per spin below this order. That gain is 3.1% of the cooled state's energy. In that state the Pu–Pu pairs at 4.10 Å that are parallel in this order have a mean cosine of +0.77, and the Pu–Pu pairs at 7.08 Å that are parallel in this order have a mean cosine of +0.17. The gain is under twice what the fit misses its own energies by, so it doesn't show which state is really lower.", "In a classical Monte Carlo (UppASD) the cooled state orders at 9.5 K, against 25 K in mean field. That state isn't the collinear order that was calculated. The Curie–Weiss temperature is +2.1 K for these classical spins.", "The remaining notes are on the crystal's structure and ground state.", "The ground state's moments on plutonium are the spins alone, without the orbital moments that spin–orbit coupling brings. The real moments on plutonium, and their order, may be quite different, or they may vanish."]}, "run_times": {"this_property": ["r²SCAN+rVV10 single point, 16 runs (spin-polarised): from 43 s (12 atoms, 4×4×4 k-mesh) to 12 min (24 atoms, 32 k-points) on 16 vCPUs (Intel Xeon), summing to 62 min.", "UppASD, classical Heisenberg Monte Carlo temperature scan with the model's ground state (4 spins and 18 couplings per cell, supercells of some thousands of spins): 39 s on 16 vCPUs (AMD EPYC).", "Together these used 17 vCPU-hours."]}}